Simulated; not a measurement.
{"formula": "Mn3Pd12Cu", "space_group": "P4/mmm", "property": "magnetic ground state among collinear orders", "method": {"name": "r²SCAN", "program": "dft", "known_error": "On metals of V to Ni other than oxides and halides in our tests, it told rightly whether a magnet has a net moment or is an antiferromagnet in 82 of 96, made strong magnets' net moments 14% too large on average, and gave moments to 13 of 22 that have no magnetic order. Its competing phases and elements may have used any of our builds. Put on one zero, their energies agreed within 0.13 meV per atom in nine of ten, but about one magnetic run in fifty ended in another state."}, "notes": ["The moments are spins alone, and a site's is that within a sphere whose radius is about 0.4 of its atom's shortest bond.", "A label such as Mn1 counts that element's sites, in the structure's order.", "Plain r²SCAN's moments in the antiferromagnetic metals that we tested were about right where the measured ones are large, but 1 to 2 μB too high where those are about 2 μB or less. Plain r²SCAN also gives moments, small or large, to many metals that have no magnetic order."], "caution": "Some of these results are doubtful; see the notes after them.", "values": {"magnetic_order": "antiferromagnetic", "kind_of_order_is_decided_in_this_method": false, "net_moment_μB_per_formula_unit": 0.0, "site_moments_μB": {"Mn1": [4.19, -4.19], "Mn2": [4.18, -4.18], "Pd1": [0.25, -0.25], "Pd3": [0.25, -0.25], "Pd4": [0.25, -0.25], "Pd5": [0.16, -0.16]}, "list_of_orders": [{"order": "the ground state's order (spins opposed in none of the Mn1–Mn1 pairs at 3.89 Å, none of the Mn1–Mn2 pairs at 3.92 Å and all of the Mn2–Mn2 pairs at 7.72 Å)", "energy_meV_per_magnetic_atom": -12.8}, {"order": "spins opposed in none of the Mn1–Mn1 pairs at 3.89 Å, half of the Mn1–Mn2 pairs at 3.92 Å and all of the Mn2–Mn2 pairs at 7.72 Å", "energy_meV_per_magnetic_atom": -0.3}, {"order": "parallel spins", "energy_meV_per_magnetic_atom": 0}, {"order": "spins opposed in all of the Mn1–Mn1 pairs at 3.89 Å, none of the Mn1–Mn2 pairs at 3.92 Å and all of the Mn2–Mn2 pairs at 7.72 Å", "energy_meV_per_magnetic_atom": 34}]}, "structure": {"cell": {"a": 3.886, "c": 15.565}, "sites": [["Mn", "1a", 0, 0, 0], ["Mn", "2g", 0, 0, 0.2522], ["Pd", "1c", 0.5, 0.5, 0], ["Pd", "1d", 0.5, 0.5, 0.5], ["Pd", "2h", 0.5, 0.5, 0.2522], ["Pd", "4i", 0, 0.5, 0.1261], ["Pd", "4i", 0, 0.5, 0.3779], ["Cu", "1b", 0, 0, 0.5]], "relaxed_in": "r²SCAN", "starting_structure": "a calculated one from the Alexandria database"}, "ground_state": {"method": "r²SCAN", "program": "dft", "energy_above_hull_meV_per_atom": 9}, "notes_on_the_results": {"notes": ["By their coarse meshes of k-points, the list's energies can be several meV off.", "The magnetic order is undecided, since the lowest states are too close to rank with confidence. One of them has a net moment of 15.7 μB per formula unit, and the values are for another. Spins are parallel out to 6.75 Å, and opposed in all of the Mn2–Mn2 pairs at 7.72 Å and in none of the Mn1–Mn1 pairs at 7.77 Å. The spins form (001) layers 3.9 to 7.7 Å apart, three up and three down.", "This is the lowest state found from 13 collinear starts. The list's distances and energies, per Mn, are from rougher runs with fewer k-points, on the structure relaxed from parallel spins. With the full k-points, and relaxed only where that promised a gain, this state lies 2.3 meV per Mn below parallel spins. Relaxing this order promised next to no gain, so its structure is the one to which the parallel start relaxed. The list leaves out further states, from +9.3 up."]}}